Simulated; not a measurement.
{"formula": "RhVO4", "space_group": "I4_1md", "property": "piezoelectric response", "method": {"name": "r²SCAN, from the Berry phases and stresses of strained cells, the Born charges and the vibrations at Γ, at 0 K", "program": "dft", "known_error": "In our tests of r²SCAN on three crystals like wurtzite, d₃₃ was 2 to 20% from the measured one, and a soft crystal's coefficients, or those whose electrons' and atoms' parts largely cancel, can be much further off."}, "caution": "The crystal's structure or ground state is in some doubt; see the notes after the results.", "values": {"largest_longitudinal_e_C_per_m2": null, "largest_longitudinal_d_pC_per_N": null, "largest_shear_d_pC_per_N": null, "size_of_hydrostatic_d_pC_per_N": null, "largest_longitudinal_g_mV_m_per_N": null, "largest_thickness_coupling_k2_percent": null, "largest_shear_thickness_coupling_k2_percent": null, "largest_clamped_film_e31f_C_per_m2": null, "largest_harvesting_figure_GPa": null, "e_C_per_m2": null, "d_pC_per_N": null}, "structure": {"cell": {"a": 6.483, "c": 5.781}, "sites": [["Rh", "4a", 0, 0, 0], ["V", "4a", 0, 0, 0.5186], ["O", "8b", 0, 0.3096, 0.5218], ["O", "8b", 0, 0.299, 0.9826]], "relaxed_in": "r²SCAN", "starting_structure": "a calculated one from the Alexandria database"}, "ground_state": {"method": "r²SCAN", "program": "dft", "energy_above_hull_meV_per_atom": 24, "magnetic_order": "none"}, "notes_on_the_results": {"notes": ["No reliable coefficients were found. A vibration at Γ is imaginary, at 148i cm⁻¹, so in r²SCAN the crystal would distort, unless zero-point motion or heat holds it. The response to a strain is given only at a minimum. That vibration's kinetic energy is 65% V, 20% O and 15% Rh. Moving the atoms along the vibration at 148i cm⁻¹ would lower the space group to Cc or Cm, or further, depending on how its components are combined.", "The remaining notes are on the crystal's structure and ground state.", "The crystal lies 24 meV per atom above another structure of this formula, one from our own calculations in space group Cmcm.", "In r²SCAN, a gap as narrow as this crystal's is often half the real one, or less."]}, "run_times": {"this_property": ["r²SCAN DFPT Γ-point phonons, permittivity and Born charges with their ground state (12 atoms, 7×7×7 k-mesh, further k-points of its own for the field's response): 70 s on 16 vCPUs (AMD EPYC)."]}}